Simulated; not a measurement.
{"material": "amorphous Ta₅₄Zr₃₃Bi₁₃ oxide", "family": "optical oxide films and glasses", "design": {"base": "Ta", "second": "Zr", "second_percent": 33, "third": "Bi", "third_percent": 13, "fourth": null, "fourth_percent": 0}, "nominal_atomic_percent": {"Bi": 4.06, "O": 68.8, "Ta": 16.85, "Zr": 10.3}, "method": "One cell of this glass, which learned potentials quenched from the melt and DFT then relaxed. One cell's values scatter about the glass's. Springs kept the hot anions from pairing. So fast a quench leaves more disorder than a real glass has, and the composition may really crystallise or unmix. VASP then calculated the cells in r²SCAN+rVV10 at one k-point, without spin. A cell counts as relaxed if no force is over 0.15 eV/Å. A learned potential proposes how the ions follow a strain or a field, and directions in which it slides are pinned. That can leave one cell's modulus a fifth too high. The moduli are Voigt's averages, an upper bound. Neighbours are counted within 1.32 times the cation's usual distance to its three nearest anions, and their means are over the cations. The mean bond length averages each kind of bond's median. The formation energy is from the elements' crystals and molecules, whose runs had their own cutoff and k-meshes, with no correction. The electrons' responses are plain r²SCAN's. The spectrum is of independent electrons on a finer mesh, with the empty bands raised by HSE06's shift. Tauc's line is fitted where α is 30,000 to 200,000 per cm, and no gap is given where it ends well below the cells' lowest transitions. The index is at 633 nm, from ε∞ in a finite field, with that spectrum's dispersion.", "check_against_measurements": {"summary": "Against measurements on dense films and bulk glasses of oxides and oxynitrides, this method's mean error, and its root-mean-square error in a change, were: density 1% low and 5% (45 cases); Young's modulus 18% low and 21% (29 cases); index 1% high and 3% (34 cases); dielectric constant κ 3% low and 37% (76 cases); Tauc gap 13% low and 23% (31 cases, and 1 with no value). Over amorphous materials of all sorts, they were 1% high and 2% for 50 bond lengths, and 1% high and 13% for 53 coordination numbers. No formation energy or thermal conductivity was compared.", "properties": {"density": {"bar": "met", "least_change_taken_as_resolved": "12%"}, "Young's modulus": {"bar": "missed, with an error in a change of 21% (23% among films), against a bar of 11% and 64% for predicting no change", "least_change_taken_as_resolved": "26%"}, "refractive index": {"bar": "missed, with an error in a change of 4.1% among films, against a bar of 3.5% and 19% for predicting no change", "least_change_taken_as_resolved": "7%"}, "dielectric constant κ": {"bar": "missed, with an error in a change of 37% (45% among films), against a bar of 15% and 90% for predicting no change", "least_change_taken_as_resolved": "57%"}, "Tauc gap": {"bar": "missed, with an error in a change of 23%, against a bar of 9% and 39% for predicting no change", "least_change_taken_as_resolved": "26%"}, "mean bond length": {"bar": "missed, with an error in a change of 2.7% among films, against a bar of 2% and 22% for predicting no change", "least_change_taken_as_resolved": "4%"}, "mean coordination number": {"bar": "missed, with an error in a change of 13% (15% among films), against a bar of 10% and 69% for predicting no change", "least_change_taken_as_resolved": "17%"}}}, "known_limit": "In the comparison with measurements, five of nine films with much La or Zr had a calculated κ of 1.6 to 1.8 times the measured one, though two of LaLuO₃ had a third too little. So a rise in κ that comes from adding either may not be real.", "atoms_in_the_cell": {"Bi": 4, "O": 71, "Ta": 18, "Zr": 10}, "density_g_per_cm3": 7.113, "youngs_modulus_gpa": 99.383, "mean_coordination": 5.938, "mean_bond_length_angstrom": 2.07, "formation_energy_ev_per_atom": -3.054, "static_dielectric_constant": 24.453, "refractive_index": 2.156, "tauc_gap_ev": 4.465, "bulk_modulus_gpa": 73.072, "shear_modulus_gpa": 39.025, "electronic_dielectric_constant": 4.449, "hse06_gap_between_levels_at_gamma_ev": 4.262, "failures": [], "structure_from_the_learned_potential": {"cubic_cell_side_angstrom": 11.356, "positions_angstrom": {"Bi": [[10.292, 0.933, 9.208], [4.265, 2.365, 3.657], [7.401, 1.781, 0.773], [6.924, 6.433, 9.031]], "O": [[2.179, 1.467, 1.214], [5.4, 5.105, 10.841], [1.705, 2.223, 7.253], [6.019, 2.504, 9.278], [10.846, 0.848, 7.053], [8.854, 4.358, 7.071], [6.799, 8.406, 6.202], [11.138, 2.096, 2.087], [5.649, 3.967, 3.569], [9.174, 2.456, 10.932], [8.996, 3.672, 3.033], [5.364, 2.728, 0.864], [0.375, 6.29, 4.636], [2.29, 8.182, 3.376], [6.185, 0.442, 4.515], [11.339, 7.278, 7.258], [3.668, 3.899, 8.937], [4.194, 7.44, 11.051], [2.745, 5.404, 3.923], [10.061, 9.642, 7.877], [4.13, 9.999, 6.369], [3.657, 10.817, 3.399], [7.686, 5.803, 4.427], [2.25, 3.032, 3.482], [1.154, 10.03, 7.357], [4.03, 1.348, 7.593], [7.07, 0.321, 10.452], [0.89, 9.558, 4.774], [3.007, 7.862, 5.759], [11.325, 8.699, 1.834], [11.208, 4.705, 6.502], [6.273, 5.046, 7.585], [3.86, 1.488, 10.4], [5.008, 6.413, 5.42], [3.369, 10.692, 8.912], [9.542, 5.167, 0.667], [7.058, 5.615, 1.664], [6.162, 10.701, 1.379], [2.255, 4.589, 6.254], [2.913, 3.929, 0.569], [9.528, 6.988, 3.035], [6.62, 11.073, 7.68], [10.547, 5.579, 9.321], [4.635, 6.74, 2.344], [5.276, 9.938, 10.206], [8.457, 1.861, 7.882], [8.901, 2.017, 5.237], [8.066, 4.579, 9.567], [10.634, 2.994, 8.818], [0.379, 3.653, 11.33], [8.849, 9.937, 0.544], [8.601, 7.107, 7.639], [4.801, 7.977, 8.292], [7.234, 8.954, 3.333], [4.735, 8.771, 4.28], [6.687, 2.908, 6.39], [6.674, 7.972, 0.367], [0.536, 4.612, 2.691], [11.228, 2.966, 4.758], [2.254, 0.154, 5.639], [7.705, 9.111, 9.5], [8.612, 10.702, 6.033], [2.098, 8.146, 9.057], [10.988, 8.613, 10.183], [2.677, 9.752, 11.308], [0.144, 11.182, 0.149], [4.361, 3.238, 5.66], [9.903, 8.621, 5.053], [10.608, 0.232, 4.189], [1.176, 0.652, 9.234], [8.499, 0.974, 2.51]], "Ta": [[4.82, 8.236, 6.446], [7.309, 3.382, 8.208], [3.229, 3.325, 7.206], [0.393, 8.655, 8.393], [7.018, 9.851, 11.19], [2.859, 9.837, 4.776], [2.307, 0.382, 7.539], [10.131, 4.036, 10.537], [10.67, 9.587, 0.39], [9.864, 1.799, 3.444], [4.296, 3.406, 10.841], [1.312, 3.17, 1.682], [5.579, 6.507, 0.774], [3.631, 6.959, 3.96], [3.633, 8.836, 9.97], [1.065, 4.542, 4.64], [8.763, 5.361, 2.38], [10.083, 5.805, 7.569]], "Zr": [[8.132, 7.797, 4.522], [0.085, 7.983, 3.743], [6.173, 4.671, 5.285], [8.043, 9.421, 7.578], [5.265, 0.45, 9.11], [7.346, 0.935, 6.06], [10.728, 10.531, 5.849], [10.27, 2.806, 6.596], [2.217, 0.326, 10.998], [5.729, 10.311, 3.293]]}}, "structure_relaxed_by_dft": {"cubic_cell_side_angstrom": 11.276, "positions_angstrom": {"Bi": [[10.234, 0.877, 9.024], [4.304, 2.436, 3.504], [7.355, 2.186, 0.696], [6.827, 6.487, 9.108]], "O": [[2.058, 1.438, 1.11], [5.523, 4.894, 11.087], [1.766, 2.058, 7.293], [6.009, 2.529, 9.484], [10.701, 0.897, 6.854], [8.703, 4.33, 7.134], [6.689, 8.473, 6.141], [10.89, 2.03, 1.964], [5.738, 3.972, 3.621], [9.248, 2.402, 10.677], [8.818, 3.587, 2.82], [5.111, 2.506, 1.161], [0.625, 6.312, 4.5], [2.324, 8.154, 3.278], [6.0, 0.639, 4.456], [0.025, 7.23, 7.086], [3.607, 3.856, 9.006], [4.403, 7.264, 11.015], [2.789, 5.278, 3.87], [10.045, 9.608, 7.755], [3.941, 10.019, 6.441], [3.629, 10.792, 3.31], [7.64, 5.845, 4.996], [2.008, 3.088, 3.336], [1.198, 9.922, 7.17], [4.124, 1.382, 7.595], [7.001, 0.414, 10.631], [0.852, 9.633, 4.575], [2.922, 7.884, 5.693], [0.028, 8.423, 1.711], [10.794, 4.787, 6.027], [6.14, 5.007, 7.737], [3.816, 1.465, 10.396], [4.884, 6.422, 5.502], [3.412, 10.589, 8.963], [9.687, 5.267, 0.348], [7.442, 5.691, 1.793], [5.894, 10.406, 1.364], [1.976, 4.362, 6.237], [2.859, 3.958, 0.651], [9.535, 6.873, 3.142], [6.518, 11.014, 7.696], [10.522, 5.532, 8.971], [4.841, 6.729, 2.527], [5.332, 9.796, 10.155], [8.351, 1.844, 7.844], [8.649, 2.056, 5.102], [8.051, 4.574, 9.605], [10.663, 2.955, 8.549], [0.448, 3.614, 11.11], [8.848, 9.844, 0.676], [8.437, 7.162, 7.638], [4.857, 7.884, 8.267], [7.168, 8.905, 3.303], [4.682, 8.8, 4.339], [6.534, 2.897, 6.504], [6.816, 7.862, 0.368], [0.042, 4.664, 2.528], [11.056, 2.844, 4.607], [2.253, 0.258, 5.514], [7.741, 9.181, 9.487], [8.472, 10.694, 6.005], [2.158, 8.06, 8.988], [10.886, 8.489, 10.009], [2.721, 9.563, 0.023], [0.202, 11.001, 0.115], [4.249, 3.363, 5.678], [9.833, 8.544, 5.079], [10.233, 0.106, 4.004], [1.185, 0.441, 9.082], [8.171, 1.012, 2.304]], "Ta": [[4.76, 8.245, 6.421], [7.237, 3.388, 8.294], [3.202, 3.248, 7.249], [0.476, 8.558, 8.267], [7.036, 9.783, 11.242], [2.809, 9.84, 4.684], [2.461, 0.251, 7.43], [10.156, 3.994, 10.203], [10.625, 9.41, 0.339], [9.598, 1.727, 3.332], [4.244, 3.363, 10.902], [1.191, 3.02, 1.57], [5.883, 6.354, 1.03], [3.575, 6.911, 3.969], [3.736, 8.635, 9.997], [1.036, 4.462, 4.571], [9.425, 5.208, 2.185], [9.881, 5.881, 7.3]], "Zr": [[8.089, 7.705, 4.474], [0.116, 7.956, 3.678], [6.084, 4.669, 5.417], [7.989, 9.39, 7.543], [5.288, 0.446, 9.214], [7.144, 0.962, 6.072], [10.606, 10.47, 5.756], [10.053, 2.823, 6.419], [2.217, 0.167, 10.831], [5.702, 10.274, 3.291]]}}, "run_times": ["melt and quench on the learned potential PET-MAD-S 1.6 (with VASP's single points, to correct its pressure), 6 runs (96 to 103 atoms): 3,167 to 8,136 s each on 4 vCPUs (AMD EPYC, Intel Xeon).", "r²SCAN+rVV10 relaxation in VASP, 6 runs (96 to 103 atoms): 500 to 2,788 s each on 16 vCPUs (AMD EPYC, Intel Xeon).", "r²SCAN response to a field in VASP, 4 runs (96 to 103 atoms): 1,468 to 2,525 s each on 16 vCPUs (AMD EPYC).", "r²SCAN response to a field in VASP (again, by damped steps, as the Born charges had missed their sum rule), 3 runs (96 atoms): 2,017 to 5,275 s each on 16 vCPUs (AMD EPYC, Intel Xeon).", "r²SCAN+rVV10 force constants in VASP, 4 runs (96 to 103 atoms): 464 to 746 s each on 16 vCPUs (AMD EPYC, Intel Xeon).", "r²SCAN+rVV10 elastic constants in VASP, 6 runs (96 to 103 atoms): 983 to 1,824 s each on 16 vCPUs (AMD EPYC, Intel Xeon).", "HSE06 levels in VASP, 4 runs (96 to 103 atoms): 236 to 358 s each on 16 vCPUs (AMD EPYC, Intel Xeon).", "r²SCAN optical spectrum in VASP, 4 runs (96 to 103 atoms): 523 to 936 s each on 16 vCPUs (AMD EPYC)."]}